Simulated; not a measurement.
{"formula": "Ti3GeN2", "space_group": "P6_3/mmc", "property": "phonon-limited electrical resistivity", "method": {"name": "Harmonic phonons and their coupling to the electrons by linear response in r²SCAN, without spin–orbit coupling, and then the Boltzmann equation, whose result our own script scales to the converged plasma energy", "program": "dft", "known_error": "In our tests it gave 0.35 to 1.6 times the measured resistivities of 37 compounds, and typically 0.85 times."}, "notes": ["The mesh of phonons stands for a supercell 12 Å wide. The electrons' smearing of 0.4 eV, with which the phonons were calculated, can hide a weak charge-density wave. For the sums over the Fermi surface, the phonons and their coupling were interpolated onto a much denser mesh.", "The resistivity that is given without an axis is the inverse of the conductivity's mean over directions, the mean free path is a mean too, and the plasma energy a root mean square.", "In our tests on 20 superconductors, λ in r²SCAN was typically 1.5 times the value inferred from experiment."], "values": {"resistivity_300K_microohm_cm": 43, "resistivity_by_axis_300K_microohm_cm": {"a": 41, "c": 48}, "resistivity_rise_300K_percent_per_K": 0.44, "resistivity_77K_microohm_cm": 3.5, "resistivity_of_8nm_wire_along_best_of_three_axes_300K_microohm_cm": 56, "current_weighted_mean_free_path_300K_nm": 3.8, "drude_lifetime_300K_fs": 8.7, "electronic_thermal_conductivity_by_wiedemann_franz_300K_W_per_m_K": 17, "plasma_energy_eV": 3.6, "plasma_energy_by_axis_eV": {"a": 3.7, "c": 3.5}, "root_mean_square_fermi_speed_1e6_m_per_s": 0.37, "states_of_both_spins_at_fermi_level_per_eV_per_atom": 0.42, "electron_phonon_coupling_lambda": 0.53, "transport_electron_phonon_coupling": 0.57, "phonon_energy_below_which_half_of_the_transport_coupling_lies_meV": 31, "phonon_energy_below_which_half_of_the_resistivity_at_77K_lies_meV": 22}, "structure": {"cell": {"a": 2.997, "c": 17.894}, "sites": [["Ti", "2a", 0, 0, 0], ["Ti", "4f", "1/3", "2/3", 0.1341], ["Ge", "2b", 0, 0, 0.25], ["N", "4f", "1/3", "2/3", 0.5685]], "relaxed_in": "r²SCAN", "starting_structure": "a calculated one from the Open Quantum Materials Database"}, "ground_state": {"method": "r²SCAN", "program": "dft", "energy_above_hull_meV_per_atom": 22, "magnetic_order": "none"}, "notes_on_the_results": {"notes": ["In μΩ cm, the resistivity is 1207 times the transport coupling, λ_tr, over the square of the plasma energy in eV, times 0.84 for how fully 300 K excites the phonons, and times 0.98 for the rest: the current favours the states that scatter least, and the bands change within kT of the Fermi level. The rise with temperature and the value at 77 K are by Ziman's formula, which at 77 K lay 10 to 80% above the full Boltzmann equation in our tests.", "The wire is a square one along a, the best of three directions at right angles, whose walls scatter every electron diffusely. Wires in other directions may differ: in our two tests on cubic metals, they gave up to 7% more in NiAl, and about twice as much in ReO₃.", "The mean free path isn't scaled to the converged plasma energy, and its convergence with the mesh for the Fermi surface wasn't checked. With an eighth of the points on the mesh for the Fermi surface, the resistivity comes out 4% lower, and changes by up to 6% along single directions, and the wire's differs by under 1%. That is usually mostly the coarser mesh's own error, and no error bar. The full mesh's density of states is within 3% of the converged one. The phonons' own mesh wasn't refined. At q = (0, 0, 0.5) and q = (0.5, 0, 0.5) in the reciprocal axes of the cell that is given, where a distortion would double the primitive cell, the phonons are merely interpolated, so an instability there could be missed."]}, "run_times": {"this_property": ["r²SCAN single point, 2 runs (12 atoms): 4 s (128 k-points) and 8 s (867 k-points) on 4 vCPUs (AMD EPYC 9R45).", "r²SCAN relaxation (12 atoms, 441 k-points, 3 steps): 4 s on 16 vCPUs (AMD EPYC 9R45).", "r²SCAN DFPT electron–phonon coupling with its ground state, Boltzmann resistivity and Eliashberg equations (12 atoms, 432 k-points, 16-point q-mesh, 8,192-point fine k- and q-mesh): 38 min on 60 vCPUs (AMD EPYC).", "Together these used 38 vCPU-hours."]}}